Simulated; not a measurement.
{"film": "amorphous In–Ga oxide (In:Ga = 1:5)", "defect": "one added H", "method": "Plane-wave PAW DFT in VASP 6.6.1, with the potentials In_d, Ga_d_GW, Zn, O and H, at 450 eV, in a periodic amorphous cell of about 72 metal atoms, made self-consistent at the one k-point (¼, ¼, ¼). Each run begins with a rough one in PBEsol, which in a charged cell gives a BRMIX warning, as it starts from neutral atoms. Every run is a single point at a structure that r²SCAN relaxed in our DFT code, in a cell that a learned potential had quenched. A defect's structure is a minimum from a search about one site. It needn't be the lowest there, nor its charge the stable one. The cell has one defect for about 100 O, and a uniform background cancels any charge. Its O are matched to the perfect film's by the least movement, which also names any vacant site, and a distance from the defect is from the nearest of that site and its H. r²SCAN and LAK are meta-GGAs, and HSE06 is a screened hybrid. A quadrupole coupling, as NMR sees it, is C_Q = eQV_zz/h, where V_zz is the largest principal value in size of the electric field gradient at the nucleus, with the atoms at rest and no spin. η is that tensor's asymmetry, from 0 to 1, and near 1 the sign of C_Q means little. Q is 2.85783 for ²H, −25.58 for ¹⁷O, 772 for ¹¹⁵In, 107 for ⁷¹Ga and 122 for ⁶⁷Zn, in mb (Pyykkö, Mol. Phys. 116, 1328, 2018), the last good to 8%. The cores are frozen, so their polarisation is left out. The atoms described are any H, any hydroxyl's O, the nearest metal to any H on metal and, where electrons are trapped, the nearby metal or pair of metals whose spheres gain most s electrons in r²SCAN. Beside an H, those must also match the metals that hold the electrons in our DFT code. If that leaves no O or no metal, the most changed one is added, which is that within 4 Å whose 1s level the defect moves most, up or down. In, Ga and Zn count as bonded to O within 2.65, 2.35 and 2.5 Å, and to H within 2.45, 2.2 and 2.25, and H to O within 1.3.", "film's_making": "The film is modelled by 8 cubic, periodic and stoichiometric cells of 180 atoms, with no surface and no hydrogen of their own. A learned potential cooled each from a melt, at 10 K/ps from 1,900 to 700 K, at no pressure. r²SCAN relaxed the cells to zero pressure, though a cube keeps a shear stress of about 1 GPa, and aged them: it put a vacancy (neutral, and +2) or a proton at each O, or a hydride beside each metal atom, relaxed, undid that and relaxed again, and kept any form that was over 0.04 eV lower with no O–O or metal–metal bond. A wider search can still find lower ones. A sputtered or ALD film isn't made so, and its structure may differ.", "known_errors": "Against PySCF's r²SCAN with all electrons in 11 small molecules, the gradients at In, Ga and Zn were on average 10 to 12% too small with the usual potentials, and 2 to 4% with semicore ones, which free the next s and p shells. With either they were about 4% too small at O, and 3% too large at H. In four cells of amorphous InGaZnO₄, semicore potentials raised In's by 10%, Ga's by 9% and Zn's by 4%. No value here is corrected for that. In five defects' cells with the usual potentials, a cutoff of 600 eV or four k-points moved an element's in r²SCAN by under 1% on average. No larger cell was tried, and no second code has repeated a film.", "lab_check": "Against seven measured couplings of Zn, Ga and O in crystalline oxides and hydroxides, r²SCAN's median miss was 20%, which misses our bar of 15%, LAK's 20% and HSE06's 18%. r²SCAN's were 20 to 26% too small at three Ga, 43% at the one Zn, and up to 17% too large at three O. With semicore potentials, which we tried afterwards, its median miss was 18%. We found none at In or H, or in a film.", "series": "Quadrupole couplings: added H atoms in amorphous In–Ga oxide (In:Ga = 1:5)", "cell": {"name": "cell 6, site 110", "atoms_with_no_defect": "In12 Ga60 O108", "side_Å": 13.13, "film's_density_g/cm³": 5.5}, "charge": "+1", "hydrogen_is": "a hydroxyl", "atoms_within_4_Å_of_the_defect_or_described_below,_by_their_numbers_in_this_cell,_xyz_in_Å": "H 180: 0.00 0.00 0.00; O 110: 0.65 0.03 0.76; O 98: -0.85 0.22 -1.53; O 84: -1.34 -1.95 0.01; Ga 43: 0.09 1.31 2.08; In 0: 2.22 -1.06 -0.79; Ga 18: 0.56 -1.53 2.06; Ga 39: -2.45 -0.77 -0.95; O 151: 1.73 0.42 -2.12; In 5: -1.07 2.33 -1.09; O 142: -1.22 2.25 1.14; O 82: 1.39 -2.46 0.54; Ga 23: 0.14 -0.19 -3.05; O 119: 0.71 -2.10 -2.15; O 88: -3.08 0.85 -0.22; O 95: -0.24 -0.09 3.26; Ga 27: -0.34 -3.18 -0.94; O 169: -2.72 -0.54 2.23; O 161: 1.26 3.34 0.01; Ga 38: -2.92 1.23 1.66; O 125: 1.50 2.26 2.73; O 121: 2.11 -1.12 3.02; O 148: -0.61 -2.85 2.61; In 3: -2.56 -2.55 1.63", "nuclei": [{"nucleus": "²H of atom 180", "is": "a hydroxyl's H", "neighbours_(and_how_many_O_each_metal_has)": "nearest O at 0.997 and 1.76 Å; its O has Ga at 1.93 Å (4 O), Ga at 2.03 Å (5 O), In at 2.46 Å (6 O)", "C_Q_MHz": {"r²SCAN": 0.2, "LAK": 0.198, "HSE06": 0.201}, "η": {"r²SCAN": 0.1, "LAK": 0.11, "HSE06": 0.11}}, {"nucleus": "¹⁷O of atom 110", "is": "a hydroxyl's O", "neighbours_(and_how_many_O_each_metal_has)": "Ga at 1.93 Å (4 O), Ga at 2.03 Å (5 O), In at 2.46 Å (6 O); H at 0.997 Å", "from_the_defect_Å": 1.0, "in_the_perfect_film": "Ga at 1.82 Å (4 O), Ga at 1.89 Å (5 O), In at 2.14 Å (6 O)", "moved_from_there_Å": 0.15, "in_the_perfect_film_in_r²SCAN": {"C_Q_MHz": 5.26, "η": 0.25}, "C_Q_MHz": {"r²SCAN": -4.84, "LAK": -5.04, "HSE06": -4.86}, "η": {"r²SCAN": 0.6, "LAK": 0.51, "HSE06": 0.63}}, {"nucleus": "⁷¹Ga of atom 43", "is": "the most changed metal within 4 Å", "neighbours": "O at 1.82, 1.86, 1.87 and 1.93 Å; nearest metal Ga at 2.88 Å", "from_the_defect_Å": 2.46, "in_the_perfect_film": "O at 1.82, 1.84, 1.88 and 1.89 Å; nearest metal Ga at 2.77 Å", "moved_from_there_Å": 0.06, "in_the_perfect_film_in_r²SCAN": {"C_Q_MHz": 11.5, "η": 0.86}, "C_Q_MHz": {"r²SCAN": 22.2, "LAK": 22.5, "HSE06": 23.1}, "η": {"r²SCAN": 0.11, "LAK": 0.11, "HSE06": 0.09}}], "other_atoms_within_4_Å": {"columns": "the atom (and its neighbours), its distance from the defect in Å, C_Q in MHz in the perfect film in r²SCAN, the same here in r²SCAN, LAK and HSE06, and η here in r²SCAN", "rows": ["O 98 (InGa2) 1.76 6.12 4.88 4.66 5.00 0.31", "O 84 (InGa2) 2.37 5.92 4.79 4.54 4.92 0.61", "In 0 (6 O) 2.59 -235 -277 -275 -291 0.87", "Ga 18 (5 O) 2.62 -20.3 16.5 16.7 17.1 0.94", "Ga 39 (5 O) 2.74 -10.1 9.3 9.5 9.6 0.23", "O 151 (InGa2) 2.77 5.23 5.09 4.77 5.30 0.21", "In 5 (6 O) 2.79 -179 138 138 144 0.89", "O 142 (In2Ga2) 2.80 -2.07 -2.58 -2.47 -2.68 0.41", "O 82 (InGa2, was InGa3) 2.88 -2.35 3.54 3.42 3.66 0.64", "Ga 23 (5 O) 3.06 23.5 21.3 21.5 22.1 0.61", "O 119 (InGa3) 3.08 3.37 3.04 2.93 3.10 0.35", "O 88 (InGa3) 3.20 5.32 5.25 4.99 5.36 0.11", "O 95 (Ga3) 3.27 4.29 4.98 4.79 5.08 0.55", "Ga 27 (4 O, was 5 O) 3.33 -20.2 20.9 -20.9 21.6 0.99", "O 169 (InGa2) 3.55 5.10 4.99 4.62 5.20 0.59", "O 161 (Ga2) 3.57 -4.84 -4.84 -4.43 -5.09 0.94", "Ga 38 (5 O) 3.57 11.3 14.3 14.4 14.7 0.42", "O 125 (Ga3) 3.85 5.96 5.90 5.48 6.10 0.15", "O 121 (Ga3) 3.86 6.17 6.06 5.70 6.21 0.40", "O 148 (InGa2) 3.91 5.49 5.45 5.07 5.70 0.40", "In 3 (6 O, was 5 O) 3.96 293 274 272 286 0.54"]}, "run_times": ["r²SCAN ground state, with core levels and field gradients, in VASP, 2 runs (180 to 181 atoms): 535 to 748 s each on 16 vCPUs (Intel Xeon).", "LAK ground state, with core levels and field gradients, in VASP (181 atoms): 1,110 s on 16 vCPUs (AMD EPYC).", "HSE06 ground state, with core levels and field gradients, in VASP (181 atoms): 3,068 s on 16 vCPUs (Intel Xeon)."]}